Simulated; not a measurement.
{"formula": "CaYRhPt", "space_group": "P4mm", "property": "optical response and colour of a metal", "method": {"name": "r²SCAN", "program": "dft", "known_error": "In our tests on 21 metals, its reflectance near 633 nm missed the measured one by 4 percentage points in the median, but by 19 to 28 in copper, TiN and AuAl₂, and in an earlier test by 38 in VN."}, "notes": ["The spectrum is that of independent particles, without local fields or spin–orbit coupling. The free electrons' damping isn't calculated, but taken as 0.1 eV. The transitions between bands are smeared by 0.1 eV, and their lifetimes, which would smooth peaks and dips, are left out.", "A reflectance is a flat surface's at normal incidence, and the colour is that of its mirror reflection in daylight. They and ε are means over polarisations. The film is free-standing and has that mean ε, and the sunlight is AM1.5G. The sphere is far smaller than the wavelength, and a value for a range is a mean over photon energy.", "The lowest plasmon is taken as the first energy at which ε₁ rises through zero with an ε₂ under 2, or under 5 if that zero is sharp. The strongest peak of energy loss can lie far higher. Over 8 eV ε₁ often grazes zero, so the plasmon can be many eV wide, and another zero could have counted. Its energy hasn't been tested against measurement."], "structure": {"cell": {"a": 3.434, "c": 6.957}, "sites": [["Ca", "1a", 0, 0, 0], ["Y", "1a", 0, 0, 0.4942], ["Rh", "1b", 0.5, 0.5, 0.2662], ["Pt", "1b", 0.5, 0.5, 0.7332]], "relaxed_in": "r²SCAN", "starting_structure": "a calculated one from the Alexandria database"}, "values": {"unscreened_plasma_energy_of_free_electrons_eV": 2.71, "least_unscreened_plasma_energy_over_polarisations_eV": 2.22, "polarisation_of_plasmon_and_onset": "along c", "lowest_plasmon_eV": 11.44, "interband_onset_eV": null, "reflectance_percent": {"450 nm": 45, "550 nm": 62, "633 nm": 68, "650 nm": 69}, "permittivity_at_633_nm": {"ε1": -11, "ε2": 12}, "interband_ε2": {"0.5 eV": 121, "0.75 eV": 76, "1 eV": 53, "1.25 eV": 31, "1.5 eV": 20, "2 eV": 11, "3 eV": 6.4, "5 eV": 8.9}, "plasmonic_quality_−ε1/ε2_at_633_nm": 0.92, "colour_CIELAB": {"L*": 83, "a*": 0, "b*": 15, "C*": 15}, "sunlight_absorbed_by_an_opaque_piece_percent": 34, "daylight_through_a_10_nm_film_percent": 39, "width_of_hyperbolic_range_eV": 0.0, "absorption_of_a_small_sphere_in_water_um2_per_um3": {"400 to 700 nm": 30, "700 to 1350 nm": 4.1}, "mean_interband_ε2_from_800_to_2500_nm": 54}, "ground_state": {"method": "r²SCAN", "program": "dft", "energy_above_hull_meV_per_atom": 52, "magnetic_order": "none"}, "notes_on_the_results": {"notes": ["The free electrons' plasma energy is 2.71 eV (2.2 across c and 3.5 along c). The plasmon is given for light polarised along c, where the crystal conducts best. That polarisation's ε₁ first rises through zero at 0.21 eV, but with an ε₂ of 250 that is too damped to count as a plasmon. The lowest zero that is sharp, or has little loss, is the plasmon at 11.44 eV.", "Up to 8 eV, the mean ε₂ of the transitions between bands has a local peak of 9.0 at 5.0 eV. For light polarised along c, the ε₂ of the transitions between bands is already over 1 at 0.3 eV, the lowest energy that is looked at, so no onset is given. A clear window, in which it stays under 1 just above the plasmon, is looked for only where the plasmon lies under 5 eV.", "Between 0.5 and 5 eV, a small sphere of it in water absorbs with its most prominent peak at 2.76 eV, where its cross-section for each volume is 46 μm² per μm³ and ε is −2.5 + 5.9i. The sphere's plasmon needs ε₁ near −3.5 and a small ε₂.", "From 5.51 eV to 5.82 eV, ε₁ is negative for one polarisation and positive for another, and that is the widest of several such stretches. But to count as hyperbolic it has to be larger in size than ε₂ in both, and no such range is 0.05 eV wide. Within that stretch it comes nearest at 5.72 eV, where ε is −1.1 + 7.3i across c and 0.93 + 7.7i along c.", "The remaining notes are on the crystal's structure and ground state.", "Spin–orbit coupling takes the ground state's density of states at the Fermi level from 0.28 to 0.21 per eV per atom."]}, "run_times": {"this_property": ["r²SCAN single point with independent-particle optics (4 atoms, 810 k-points, 405-point k-mesh for the optics, 74 bands, k·p interpolation between the k-points): 35 s on 4 vCPUs (AMD EPYC)."]}}